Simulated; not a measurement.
{"formula": "Ca2Pd4ZnGe3", "space_group": "P-4m2", "property": "plasma frequency and Fermi velocity", "method": {"name": "r²SCAN", "program": "The DFT code and BoltzTraP2 26.3.1", "known_error": "In our tests on 28 metals, its plasma frequencies missed the measured ones by 13% in the median and were mostly too high, most of all in the magnets Fe and FeSn, at 1.7 and 2.6 times the measured."}, "notes": ["BoltzTraP2 interpolated the bands from 680 irreducible k-points. The sums over the Fermi surface are at 300 K, without spin–orbit coupling. The plasma frequency is Drude's, unscreened. All electrons are taken to have one mean free path λ, which isn't calculated. Correlations that make electrons heavier are left out."], "structure": {"cell": {"a": 4.281, "c": 10.185}, "sites": [["Ca", "2g", 0, 0.5, 0.2508], ["Pd", "1a", 0, 0, 0], ["Pd", "1b", 0.5, 0.5, 0], ["Pd", "2g", 0, 0.5, 0.6315], ["Zn", "1c", 0.5, 0.5, 0.5], ["Ge", "1d", 0, 0, 0.5], ["Ge", "2g", 0, 0.5, 0.8715]], "relaxed_in": "r²SCAN", "starting_structure": "a calculated one from the Alexandria database"}, "values": {"plasma_frequency_eV": 5.05, "rms_fermi_velocity_1e5_m_per_s": 6.24, "resistivity_times_mean_free_path_1e-16_ohm_m2": 12.5, "lowest_plasma_frequency_eV": 4.29, "highest_plasma_frequency_eV": 5.39, "resistivity_times_mean_free_path_along_best_axis_1e-16_ohm_m2": 10.5, "resistivity_times_mean_free_path_along_worst_axis_1e-16_ohm_m2": 19.8}, "ground_state": {"method": "r²SCAN", "program": "dft", "energy_above_hull_meV_per_atom": 39, "magnetic_order": "none"}, "notes_on_the_results": {"notes": ["The plasma frequency is 5.39 eV in the ab plane and 4.29 along c, with a root mean square of 5.05. On their own k-mesh, these sums have 0.47 states per eV and atom at the Fermi level.", "The resistivity times λ is 10.5 × 10⁻¹⁶ Ω m² in the ab plane and 19.8 along c, with a harmonic mean of 12.5."]}, "run_times": {"this_property": ["r²SCAN single point with band energies (10 atoms, 256 k-points, bands at 50 k-points): 33 s on 4 vCPUs (AMD EPYC).", "r²SCAN single point with band energies, 6 runs (10 atoms, 256 k-points): from 16 s (bands at 126 k-points) to 33 s (bands at 320 k-points) on 16 vCPUs (AMD EPYC), summing to 2.7 min.", "BoltzTraP2, band interpolation and Boltzmann transport, 4 runs (10 atoms, 8 bands): from 6 s (50 irreducible k-points) to 11 s (680 irreducible k-points) on 4 vCPUs (Intel Xeon), summing to 31 s.", "Together these used 47 vCPU-minutes."]}}